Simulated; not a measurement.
{"formula": "Ba2CuAmO6", "space_group": "I4/mmm", "property": "magnetic ground state among collinear orders", "method": {"name": "r²SCAN", "program": "dft", "known_error": "On compounds of Ce, Yb and the actinides in our tests, it told rightly whether a magnet has a net moment or is an antiferromagnet in 29 of 41, and gave moments to 30 of 43 that have no magnetic order."}, "notes": ["The moments are spins alone, and a site's is that within a sphere whose radius is about 0.4 of its atom's shortest bond.", "A label such as O1 counts that element's sites, in the structure's order.", "The values with spin–orbit coupling rest on a further run, with no atom moved and the spins started along c. All the others leave it out.", "Nearly all the compounds of Am from which the hull is built are copies of like elements' compounds, so a missing competing phase is likelier than usual.", "A partly filled 5f shell has several states in r²SCAN, and a calculation can end in one that is up to 0.1 eV per atom above the lowest, with another gap and another ranking of the magnetic orders. In our tests against measurement, r²SCAN bound trivalent americium too weakly, by about 0.8 eV for each Am atom, and tetravalent by 0.4. So it can make americium divalent where it really isn't.", "The moments on americium are the spins alone, without the orbital moment. In trivalent americium, the usual kind, the orbital moment cancels the spin, so americium may really have no moment.", "r²SCAN puts the filled 5f levels of americium too high and the empty ones too low, so the real gap may be much wider than r²SCAN's, as it was by 1.5 to 2 eV in our tests of three dioxides."], "caution": "Some of these results are doubtful; see the notes after them.", "values": {"magnetic_order": "antiferromagnetic", "kind_of_order_is_decided_in_this_method": false, "net_moment_μB_per_formula_unit": 0.0, "site_moments_μB": {"Cu": [0.54, -0.54], "Am": [3.39, -3.39], "O1": [0.15, -0.15], "O2": [0.07, -0.07, 0.03, -0.03]}, "with_spin_orbit": {"sizes_of_spin_moments_μB": {"Cu": 0.54, "Am": 3.17, "O": 0.07}}, "without_it_on_the_same_k_points": {"sizes_of_spin_moments_μB": {"Cu": 0.55, "Am": 3.39, "O": {"from": 0.03, "to": 0.15}}}, "list_of_orders": [{"order": "the ground state's order (spins opposed in none of the Am–Cu pairs at 4.08 Å and all at 4.40 Å)", "energy_meV_per_magnetic_atom": -13.9}, {"order": "parallel spins", "energy_meV_per_magnetic_atom": 0}, {"order": "spins opposed in all of the Am–Cu pairs at 4.08 Å and none at 4.40 Å", "energy_meV_per_magnetic_atom": 53}]}, "structure": {"cell": {"a": 5.748, "c": 8.74}, "sites": [["Ba", "4d", 0, 0.5, 0.25], ["Cu", "2a", 0, 0, 0], ["Am", "2b", 0, 0, 0.5], ["O", "4e", 0, 0, 0.2726], ["O", "8h", 0.239, 0.239, 0]], "relaxed_in": "r²SCAN", "starting_structure": "a guess, made by putting other elements into another crystal's structure, with its cell estimated from like compounds, by learned potentials and a fit to DFT's volumes"}, "ground_state": {"method": "r²SCAN", "program": "dft", "energy_above_hull_meV_per_atom": 9}, "notes_on_the_results": {"notes": ["By their coarse meshes of k-points, the list's energies can be several meV off.", "The crystal's relaxation began in space group I4/m with 10 atoms in the primitive cell, and ended within 0.03 Å of the higher symmetry of space group I4/mmm.", "The magnetic order is undecided, since a last start reached a state below the one that is given, and no other orders were tried there. Spins are parallel out to 4.06 Å, and opposed in all of the Am–Cu pairs at 4.37 Å and in none of the Am–Am pairs at 5.75 Å. The spins form alternating (001) layers, 4.4 Å apart. The pairs that O bridges at over 140° are Am–O–Cu at 4.06 Å (180°), all parallel; and Am–O–Cu at 4.37 Å (180°), all opposed.", "This is the lowest state, but for one that is told of below, found from 18 collinear starts. The list's distances and energies, per Cu or Am atom, are from rougher runs with fewer k-points, on one structure close to the final one. With the two compared states relaxed and with the full k-points, this state lies 15.7 meV per Cu or Am atom below parallel spins.", "The starting structure's symmetry leaves electrons in a partly filled degenerate level, so strains that split it were tried too, and led to this state. Parallel spins weren't found with the same distortion, so the small difference between the two may hold more than a coupling of the spins.", "Relaxed from the opposed order's symmetrised structure, with the net moment held at 6 μB in the primitive cell, the crystal reaches a state with parallel spins that lies 13.7 meV per Cu or Am atom below the state that is given, with a gap of about 0.2 eV.", "A distortion to a lower symmetry strains the crystal by up to 0.6% and shifts atoms by up to 0.02 Å, which is averaged out in the structure that is given. Before that averaging, Am has 6 O (2 at 1.99, 2 at 2.09 and 2 at 2.16 Å)."]}}